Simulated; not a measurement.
{"formula": "Ti3Ni5", "space_group": "P4/mmm", "property": "electric field gradients and quadrupole couplings", "method": {"name": "r²SCAN", "program": "our DFT code", "known_error": "In our tests on 74 crystals, 83 quadrupole couplings of various elements lay typically 10% from the measured ones, and within 25% four times in five, though small ones can be far off."}, "notes": ["The gradients are for atoms at rest. Vzz is the tensor's principal value of largest size. A coupling is the size of eQVzz/h, for the isotope's tabulated quadrupole moment Q (Stone, IAEA, INDC(NDS)-0833, 2021). A site's number counts its element's sites in the structure's order."], "caution": "Some of these results are doubtful; see the notes after them.", "values": {"sites": {"Ti1": {"Vzz_1e21_V_per_m2": 1.0, "asymmetry": 0.0, "Vzz_axis": "along c (towards a neighbouring Ni)", "isotope": "49Ti", "quadrupole_coupling_size_MHz": 5.99, "highest_NQR_line_MHz": 1.28}, "Ti2": {"Vzz_1e21_V_per_m2": 1.39, "asymmetry": 0.0, "Vzz_axis": "along c (towards a neighbouring Ni)", "isotope": "49Ti", "quadrupole_coupling_size_MHz": 8.28, "highest_NQR_line_MHz": 1.77}, "Ni1": {"Vzz_1e21_V_per_m2": -1.09, "asymmetry": 0.0, "isotope": "61Ni", "quadrupole_coupling_size_MHz": 4.29, "highest_NQR_line_MHz": 2.14}, "Ni2": {"Vzz_1e21_V_per_m2": -3.87, "asymmetry": 0.0, "isotope": "61Ni", "quadrupole_coupling_size_MHz": 15.2, "highest_NQR_line_MHz": 7.58}, "Ni3": {"Vzz_1e21_V_per_m2": -3.98, "asymmetry": 0.0, "isotope": "61Ni", "quadrupole_coupling_size_MHz": 15.6, "highest_NQR_line_MHz": 7.8}}}, "structure": {"cell": {"a": 3.072, "c": 10.568}, "sites": [["Ti", "1a", 0, 0, 0], ["Ti", "2h", 0.5, 0.5, 0.3604], ["Ni", "1b", 0, 0, 0.5], ["Ni", "2g", 0, 0, 0.2509], ["Ni", "2h", 0.5, 0.5, 0.1225]], "relaxed_in": "r²SCAN", "starting_structure": "a calculated one from the Alexandria database"}, "ground_state": {"method": "r²SCAN", "program": "our DFT code", "energy_above_hull_meV_per_atom": 31, "magnetic_order": "none"}, "notes_on_the_results": {"notes": ["The gradient at Ni1, Ni2 and Ni3 is less sure than the known error says. In our repeats of gradients over 0.3 × 10²¹ V/m² that passed our other checks, our DFT code's and VASP's sizes differed by over a quarter at 17 of 48 sites of Ni and 12 of 44 of Ir, against 4% of all others.", "At Ni1, Ni2 and Ni3, a coarser mesh of k-points may change the gradient by up to a quarter, or by 0.04 × 10²¹ V/m² where it is small."]}, "run_times": {"this_property": ["Our DFT code, r²SCAN single point with electric field gradients (8 atoms, 3,920 k-points): 26 s on 16 vCPUs (AMD EPYC).", "Our DFT code, r²SCAN single point with electric field gradients (8 atoms, 1,800 k-points): 38 s on 4 vCPUs (AMD EPYC).", "Together these used 9.5 vCPU-minutes."]}}